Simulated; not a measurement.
{"step": "CH2CHCH(CH2)O* → CH2CHCHCH2* + O*", "face": "Ir(100)", "about": "Part of a network of reactions for the thermal atomic layer deposition of Ir on itself. The slab was cut from the crystal at rev-vdW-DF2's lattice (a = 3.859 Å), and is 7.7 Å thick, with its lowest 60% of atoms held. In rev-vdW-DF2 its surface energy is 22% above that of the lowest face that was tried, (111). In rev-vdW-DF2's tests of this slab with Cl, CO and an adatom, a finer k-mesh than the energies' moved an energy of adsorption by up to 0.009 eV (0.5%), a wider cell (where the site was the same) by 0.02 eV (0.9%), and more held layers by 0.06 eV (3.3%), where the percentages are of those energies' mean size. This face is as it was cut. A real clean Ir(100) takes on a denser, nearly hexagonal top layer, which many adsorbates undo, and which wasn't calculated.", "method": "Plane-wave PAW DFT in our DFT code. rev-vdW-DF2 made the structures and vibrations, from starts that learned potentials proposed, and r²SCAN+rVV10, optB88-vdW and RPBE are single points on those structures. optB88-vdW is close kin to rev-vdW-DF2, so their agreement shows little, and RPBE has no dispersion, so it binds large fragments too weakly. A star marks what is adsorbed. Each fragment is alone in its cell on a clean face, where a film that grows is crowded and rough. Energies are electronic, with no zero-point energy unless they say so. The slab is Ir80, with its lowest 48 atoms held, in a cell of 1.19 nm² by 25 Å, with a dipole correction. Its k-mesh is 2×2 shifted for structures and 3×3 shifted for energies, which are extrapolated from a Gaussian smearing of 0.2 eV. Each energy had a search for lower electronic states. rev-vdW-DF2's also tested for a magnet, and the other methods have spin only where it found one. Wavenumbers are with the slab held still, so by the reduced mass the stretch of a bond to one of its atoms is too low, by up to about half where that atom is much the lighter. Reactants and products are each at their lowest found, and apart, from runs that aren't among those timed here. Atoms count as bonded within 1.22 times the sum of their covalent radii plus 0.1 Å, and hollows of different stacking aren't told apart.", "search": "The learned potential PET-MAD began 18 scans and 40 guesses with the bonds half made, and refined the lowest, which it also tried at 24 other places. Another learned potential climbed from 32 copies of the lowest tops. DFT tried 2 of the lowest paths, and a lower one may exist. Moves between sites and conformers are taken to be faster than the step. One calculator jumped between all these structures, which is the likely cause of any warning on its trajectory's energy.", "known_errors": ["Against 15 barriers of small molecules on Ru, Rh, Ir and NiAl, derived from measurements (three are those of functionals that match molecular beams, one of them RPBE), the mean absolute error was 0.41 eV (46% of the mean size) in rev-vdW-DF2, 0.50 (55%) in r²SCAN+rVV10, 0.35 (39%) in optB88-vdW and 0.16 (18%) in RPBE. On average rev-vdW-DF2 put the 7 from the gas 0.56 eV (77%) too low, the 5 splittings on the surface 0.29 eV (31%) too low and the 3 recombinations 0.28 eV (22%) too high. In rev-vdW-DF2, 29 differences between them of over 0.2 eV (0.87 on average) were 58% off, and 86% had the right sign. So rev-vdW-DF2 missed our pass mark (0.2 eV and 25%, with differences under 50% off and 85% right in sign). RPBE met it. Trends between faces are barely tested. No measured case had a halogen, a precursor or a large ligand, or was on Mo or a silicide.", "A random 162 steps were searched again on PET-MAD alone, about three times as hard and from another seed. In rev-vdW-DF2 its top was over 0.1 eV lower (about 14% of a typical barrier) in 24, and that much higher in 11. Only 10 of the lower ones were converged saddles that lead to the products, and those were at most 0.5 eV lower.", "As a test of the program alone, VASP made r²SCAN+rVV10 single points on the same structures for 1099 steps of smaller fragments without spin. Its barriers differed from our DFT code's by a mean 0.004 eV (0.6% of their mean size), and by at most 0.03."], "outcome": "The top is a saddle that was converged on DFT's forces, with a negative curvature along its mode. DFT relaxations from its two sides gave the structures before and after it. Those could stop at 0.05 eV/Å, so either may be a shelf and no true minimum.", "top_above_the_reactants_eV": {"rev-vdW-DF2": 0.66, "r²SCAN+rVV10": 0.73, "optB88-vdW": 0.64, "RPBE": 0.66, "range": "0.09 eV, 13% of their mean size (0.09 eV without RPBE)"}, "reaction_energy_eV": {"rev-vdW-DF2": -0.58, "r²SCAN+rVV10": -0.58, "optB88-vdW": -0.6, "RPBE": -0.67, "range": "0.09 eV, 15% of their mean size (0.02 eV without RPBE)", "signs": "agree"}, "rates": {"about": "By transition-state theory, at kT/h over the highest in free energy of the top and the two sides, with no tunnelling, diffusion or count of equivalent paths. Where two fragments meet, a constant is per site, and is to be multiplied by both coverages. The adsorbate's atoms vibrate harmonically on a rigid slab, with imaginary modes and those under 50 cm⁻¹ raised to that, which understates the entropy of what is loosely bound.", "°C": [200, 300, 400], "forward": {"rev-vdW-DF2_zero_point_change_to_the_top_eV": -0.09, "rev-vdW-DF2_prefactor_over_the_top_at_300_°C_per_s": "2.0e+13", "log10_rate_constant_per_s": {"rev-vdW-DF2": [7.1, 8.3, 9.1], "r²SCAN+rVV10": [6.4, 7.7, 8.6], "optB88-vdW": [7.4, 8.5, 9.3], "RPBE": [7.1, 8.3, 9.1], "range": [1.0, 0.8, 0.7], "range_without_RPBE": [1.0, 0.8, 0.7]}}, "backward": {"rev-vdW-DF2_zero_point_change_to_the_top_eV": -0.03, "rev-vdW-DF2_prefactor_over_the_top_at_300_°C_per_s": "2.9e+12", "log10_rate_constant_per_s": {"rev-vdW-DF2": [-0.5, 1.8, 3.4], "r²SCAN+rVV10": [-1.2, 1.2, 2.9], "optB88-vdW": [-0.4, 1.8, 3.4], "RPBE": [-1.5, 1.0, 2.7], "range": [1.1, 0.8, 0.7], "range_without_RPBE": [0.8, 0.6, 0.5]}}}, "in_rev-vdW-DF2": {"apart": {"CH2CHCH(CH2)O*": "C to 1 Ir (×3); O to 2 Ir", "CH2CHCHCH2*": "C to 1 Ir (×4)", "O*": "O to 2 Ir"}, "along_the_path": {"before": {"eV_against_the_top_on_the_structures_mesh": -0.68, "parting_C6–O11_Å": 1.47, "bonded": "C to 1 Ir (×3); O to 2 Ir"}, "top": {"eV_against_the_top_on_the_structures_mesh": 0.0, "parting_C6–O11_Å": 2.11, "bonded": "C to 1 Ir (×3); O to 2 Ir"}, "after": {"eV_against_the_top_on_the_structures_mesh": -1.35, "parting_C6–O11_Å": 2.97, "bonded": "C to 1 Ir (×4); O to 2 Ir"}}, "at_the_top": {"bonds_to_the_slab_Å": {"C1–Ir(s)": [2.24], "C4–Ir(s)": [2.15], "C8–Ir(s)": [2.14], "O11–Ir(s)": [1.98, 1.99]}, "own_bonds_Å": {"C1–C4": 1.47, "C4–C6": 1.45, "C6–C8": 1.45}, "bader_charge_e": -0.71, "bader_charges_e": {"C1": -0.17, "C4": -0.08, "C6": 0.09, "C8": -0.13, "O11": -0.77}, "work_function_eV": {"clean": 5.81, "with_it": 4.97}, "d_band_centre_of_the_bonded_atoms_when_clean_eV": -2.02, "largest_move_of_a_slab_atom_Å": 0.13, "wavenumbers_cm-1": "311i 106 147 168 313 332 367 407 415 438 495 538 663 753 838 876 895 952 994 1030 1057 1128 1157 1339 1359 1390 1403 2903 2980 3036 3047 3060 3084", "structure_Å": "C1 0.00 0.00 2.03; H2 -0.87 -0.62 2.28; H3 0.96 -0.40 2.36; C4 -0.15 1.44 2.25; H5 0.73 1.96 2.66; C6 -1.43 2.04 2.57; H7 -1.44 2.79 3.36; C8 -2.67 1.40 2.19; H9 -2.68 0.33 2.45; H10 -3.56 1.89 2.60; O11 -1.40 3.83 1.45; Ir(s) 0.02 1.19 0.12; Ir(s) -2.80 1.18 0.06; Ir(s) 0.04 3.94 0.09; Ir(s) -2.82 3.95 0.09"}}, "run_times": ["a search for a fragment's poses with the learned potential PET-MAD (91 atoms): 749 s on 16 vCPUs (Intel Xeon).", "a search for a step's saddles with the learned potential PET-MAD (91 atoms): 876 s on 16 vCPUs (Intel Xeon).", "rev-vdW-DF2 search for a saddle and its ends in our DFT code, with the learned potential PET-MAD choosing the steps (91 atoms): 2,178 s on 16 vCPUs (Intel Xeon).", "rev-vdW-DF2 relaxation of a slab in our DFT code (80 atoms): 58 s on 16 vCPUs (Intel Xeon).", "rev-vdW-DF2 single point on a slab in our DFT code, with a search for lower electronic states, 3 runs (80 to 91 atoms): 29 to 641 s each on 16 vCPUs (AMD EPYC).", "r²SCAN+rVV10 single point on a slab in our DFT code, with a search for lower electronic states, 2 runs (80 to 91 atoms): 193 to 225 s each on 16 vCPUs (AMD EPYC).", "optB88-vdW single point on a slab in our DFT code, with a search for lower electronic states, 2 runs (80 to 91 atoms): 49 to 109 s each on 16 vCPUs (AMD EPYC, Intel Xeon).", "RPBE single point on a slab in our DFT code, with a search for lower electronic states, 2 runs (80 to 91 atoms): 56 to 78 s each on 16 vCPUs (AMD EPYC, Intel Xeon).", "searches for saddles and their ends with a learned potential, and not DFT (91 atoms): 14 s on one shared H100.", "rev-vdW-DF2 force constants of an adsorbate by finite differences in our DFT code, 2 runs (91 atoms): 640 to 792 s each on 16 vCPUs (AMD EPYC)."]}